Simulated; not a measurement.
{"formula": "LaMnC", "space_group": "P-1", "property": "electric field gradients and quadrupole couplings", "method": {"name": "r²SCAN", "program": "dft", "known_error": "In our tests on 74 crystals, none a known magnet or with a U, 83 quadrupole couplings lay typically 10% from the measured ones, but small ones can be far off, and in four salts with nearly degenerate d orbitals Fe's Mössbauer splittings were mostly 1.6 to 3 times too large."}, "notes": ["The gradients are for atoms at rest. Vzz is the tensor's principal value of largest size. A coupling is the size of eQVzz/h, for the isotope's tabulated quadrupole moment Q (Stone, IAEA, INDC(NDS)-0833, 2021). A site's number counts its element's sites in the structure's order.", "The gradients are those of the magnetic state, whose order, uneven filling of the orbitals or slight distortion can give a site a gradient or an asymmetry that the structure's symmetry forbids. Where it makes a site's atoms differ, the largest is given. An NQR line leaves out the hyperfine field of that order, which would split it.", "The remaining notes are on the crystal's structure and ground state.", "r²SCAN can give a metal moments that are too large, or that the real one lacks, and can choose the wrong order."], "caution": "Some of these results are doubtful; see the notes after them.", "structure": {"cell": {"a": 3.833, "b": 6.314, "c": 9.305, "alpha": 88.88, "beta": 87.72, "gamma": 74.29}, "sites": [["La", "2i", 0.1072, 0.4418, 0.1698], ["La", "2i", 0.3692, 0.0554, 0.6706], ["Mn", "2i", 0.1917, 0.6258, 0.5311], ["Mn", "2i", 0.302, 0.8738, 0.0338], ["C", "2i", 0.1812, 0.1634, 0.948], ["C", "2i", 0.3291, 0.3396, 0.4453]], "relaxed_in": "r²SCAN", "starting_structure": "a calculated one from the Alexandria database"}, "values": {"sites": {"La1": {"Vzz_1e21_V_per_m2": 12.5, "asymmetry": 0.11, "isotope": "139La", "quadrupole_coupling_size_MHz": 62.5, "highest_NQR_line_MHz": 13.4}, "La2": {"Vzz_1e21_V_per_m2": 11.0, "asymmetry": 0.35, "isotope": "139La", "quadrupole_coupling_size_MHz": 54.7, "highest_NQR_line_MHz": 11.6}, "Mn1": {"Vzz_1e21_V_per_m2": -10.1, "asymmetry": 0.93, "Vzz_axis": "towards a neighbouring C", "isotope": "55Mn", "quadrupole_coupling_size_MHz": 80.8, "highest_NQR_line_MHz": 21.6}, "Mn2": {"Vzz_1e21_V_per_m2": -9.86, "asymmetry": 0.74, "Vzz_axis": "towards a neighbouring C", "isotope": "55Mn", "quadrupole_coupling_size_MHz": 78.7, "highest_NQR_line_MHz": 21.7}, "C1": {"Vzz_1e21_V_per_m2": -1.55, "asymmetry": 0.69}, "C2": {"Vzz_1e21_V_per_m2": -1.57, "asymmetry": 0.83}}}, "ground_state": {"method": "r²SCAN", "program": "dft", "energy_above_hull_meV_per_atom": 78, "magnetic_order": "antiferromagnetic"}, "notes_on_the_results": {"notes": ["By Löwdin's projections, Mn1's d orbitals hold 5.71 electrons, and dxy + dx²−y² − (dxz + dyz)/2 − dz² is +0.08, with z along the axis of Vzz; Mn2's d orbitals hold 5.71 electrons, and dxy + dx²−y² − (dxz + dyz)/2 − dz² is +0.10, with z along the axis of Vzz. These counts move charge from anions to cations, so they compare only between sites with like neighbours, and to about 0.03 electron. A positive imbalance makes Vzz more positive, but uneven p orbitals, which aren't counted, often outweigh it.", "At La1, La2, C1 and C2, a coarser mesh of k-points may change the gradient by up to a quarter, or by 0.04 × 10²¹ V/m² where it is small.", "Where the asymmetry is near 1, Vzz's sign and axis say little.", "The remaining notes are on the crystal's structure and ground state.", "The crystal's relaxation began in space group Pnma with 12 atoms in the primitive cell, and didn't keep that symmetry.", "Another structure of this formula, one from Alexandria in space group P4/nmm, lies 10 meV per atom below the crystal."]}, "run_times": {"this_property": ["r²SCAN single point with electric field gradients, 2 runs (24 atoms, spin-polarised): 1.9 min (240 k-points) and 3.8 min (480 k-points) on 16 vCPUs (AMD EPYC).", "r²SCAN single point (24 atoms, 240 k-points, spin-polarised): 2.4 min on 16 vCPUs (AMD EPYC).", "Together these used 2.1 vCPU-hours."]}}